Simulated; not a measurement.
{"formula": "Cs5PtAs2", "space_group": "P6_3/mmc", "property": "relaxed structure and formation energy", "method": {"name": "r²SCAN+rVV10", "program": "dft"}, "notes": ["A learned potential took the relaxation's first steps, and DFT finished it. No distortion of lower symmetry was looked for, except any that an order of spins or orbitals brings, so the crystal may be unstable against one.", "The values with spin–orbit coupling rest on a further run, with no atom moved and the spins started along c. All the others leave it out.", "The hull is built from a list of measured and predicted phases of these elements, in the same method. Most of those were relaxed by a learned potential and then loosely by DFT, which in a few left the potential's cell as it was.", "In our tests the cohesive energies of 22 transition metals missed by 0.4 eV per atom on average, and a compound carries its elements' errors in proportion.", "The states at the Fermi level are averaged over about 0.1 eV.", "A label such as Cs1 counts that element's sites, in the structure's order.", "The formation energy is relative to bcc Cs, fcc Pt and grey As.", "Our list of phases has no other structure of this formula, so none was compared.", "r²SCAN+rVV10 can give a metal moments that are too large, or that the real one lacks, and can choose the wrong order."], "caution": "Some of these results are doubtful; see the notes after them.", "values": {"formation_energy_eV_per_atom": -0.507, "energy_above_hull_meV_per_atom": 0, "cohesive_energy_eV_per_atom": 2.52, "band_gap_eV": 0.0, "states_at_fermi_level_per_eV_per_atom": 0.58, "unenhanced_sommerfeld_coefficient_mJ_per_K2_per_mol_of_atoms": 1.37, "density_g_per_cm3": 5.18, "volume_Å3_per_atom": 40.48, "magnetic_order": "ferromagnetic", "kind_of_order_is_decided_in_this_method": false, "net_moment_μB_per_formula_unit": 0.99, "formation_energy_with_spin_orbit_eV_per_atom": -0.502, "band_gap_with_spin_orbit_eV": 0.0, "states_at_fermi_level_with_spin_orbit_per_eV_per_atom": null, "dimensions_of_bonding": 3, "is_polar": false, "nearest_neighbours_Å": {"Pt–As": 2.42, "Cs–Pt": 3.53, "Cs–As": 3.57}, "neighbours": {"Cs1": "3 Pt at 3.53 Å and 8 Cs (2 at 4.00 and 6 at 4.01 Å)", "Cs2": "3 As at 3.57 Å, 7 Cs (1 at 3.79, 3 at 4.01 and 3 at 4.11 Å) and 3 Pt at 4.01 Å", "Cs3": "4 As (1 at 3.57 and 3 at 3.87 Å) and 7 Cs (1 at 4.00, 3 at 4.06 and 3 at 4.11 Å) [CsAs₄ tetrahedron, angles 105 to 114°]", "Pt": "2 As at 2.42 Å (180° apart) and 3 Cs at 3.53 Å", "As": "1 Pt at 2.42 Å and 7 Cs (4 at 3.57 and 3 at 3.87 Å) [AsPtCs₇ cube]"}, "lowest_mixture_of_other_formulas": [{"formula": "Cs3As", "space_group": "P6_3cm", "share_of_atoms": 0.5, "formation_energy_eV_per_atom": -0.464, "structure_is_from": "the Materials Project"}, {"formula": "Cs2PtAs", "space_group": "Amm2", "share_of_atoms": 0.5, "formation_energy_eV_per_atom": -0.533, "structure_is_from": "OQMD"}], "energy_above_that_mixture_meV_per_atom": -8}, "structure": {"cell": {"a": 6.118, "c": 19.976}, "sites": [["Cs", "2c", "1/3", "2/3", 0.25], ["Cs", "4e", 0, 0, 0.1551], ["Cs", "4f", "1/3", "2/3", 0.05], ["Pt", "2d", "1/3", "2/3", 0.75], ["As", "4f", "1/3", "2/3", 0.6289]], "relaxed_in": "r²SCAN+rVV10", "before_relaxation": {"source": "a guess, made by putting other elements into another crystal's structure, and relaxing or resizing it with learned potentials", "space_group": "P6_3/mmc", "cell": {"a": 6.209, "c": 20.178}, "sites": [["Cs", "2c", "1/3", "2/3", 0.25], ["Cs", "4e", 0, 0, 0.1572], ["Cs", "4f", "1/3", "2/3", 0.0512], ["Pt", "2d", "1/3", "2/3", 0.75], ["As", "4f", "1/3", "2/3", 0.6307]]}}, "notes_on_the_results": {"notes": ["The relaxed crystal is itself among the listed phases, one built by analogy with a form of K₅AuAs₂.", "The magnetic order is undecided, since the lowest states are too close to rank with confidence.", "No value is given for the states at the Fermi level with spin–orbit coupling, since the states vary too steeply with energy there for an average to describe them."], "on_the_method": {"known_error": "On compounds with a large volume per atom in our tests, it missed measured formation enthalpies by 0.06 eV per atom and volumes by 1.7% on average. Its competing phases and elements may have used any of our builds. Put on one zero, their energies agreed within 0.13 meV per atom in nine of ten, but about one magnetic run in fifty ended in another state."}}, "run_times": {"relaxation_and_ground_state": ["The learned potential PET-MAD, first guess at the structure, which DFT may not use (16 atoms): 8 s on 4 vCPUs (AMD EPYC).", "r²SCAN+rVV10 single point, 2 runs (16 atoms): 29 s (72 k-points, light settings) and 46 s (32 k-points, spin-polarised) on 4 vCPUs (Intel Xeon).", "r²SCAN+rVV10 single point, 6 runs (spin-polarised, light settings): from 14 s (16 atoms, 72 k-points) to 55 s (32 atoms, 36 k-points) on 16 vCPUs (Intel Xeon), summing to 3.3 min.", "r²SCAN+rVV10 relaxation, 4 runs (spin-polarised): from 39 s (16 atoms, 192 k-points, 2 steps) to 83 s (32 atoms, 128 k-points, 4 steps) on 16 vCPUs (Intel Xeon), summing to 4.0 min.", "r²SCAN+rVV10 single point with band energies, 3 runs (16 atoms, 256 k-points, spin-polarised): from 37 s (bands at 10 k-points) to 89 s (bands at 63 k-points) on 16 vCPUs (Intel Xeon), summing to 3.0 min.", "r²SCAN+rVV10 single point with density of states (16 atoms, 50 k-points, 400-point k-mesh for the density of states, spin-polarised): 32 s on 16 vCPUs (Intel Xeon).", "r²SCAN+rVV10+SOC single point with density of states (16 atoms, 50 k-points, 400-point k-mesh for the density of states): 77 s on 16 vCPUs (Intel Xeon).", "Together these used 3.4 vCPU-hours."]}}